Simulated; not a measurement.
{"formula": "Ba2CaIn2As4", "space_group": "C2/m", "property": "Seebeck coefficient against doping and temperature", "of": {"carriers": "electrons"}, "method": {"name": "Boltzmann equation at a constant relaxation time, on HSE06's bands with spin–orbit coupling, as our own script fitted them to its levels and r²SCAN's", "program": "The DFT code and BoltzTraP2 26.3.1", "known_error": "In our tests on 16 doped crystals with gaps under 1 eV in r²SCAN, it missed 66 measured coefficients by 20 μV/K in the median, and nine in ten by under 70."}, "notes": ["BoltzTraP2 interpolated the bands from 468 k-points that symmetry leaves distinct, and misses further points near the edges by about 2 meV.", "Each mass is that of one parabolic band with as many electrons and the same conductivity or Seebeck coefficient. Those are of the electrons alone, and count the undoped crystal's own among them.", "While one sign of carrier conducts, the coefficient depends on how the relaxation time changes with energy, and not on its length. The second set of values has scattering in proportion to the density of states, which in doped crystals missed measurements by more, nearly always falling short, and sometimes had the wrong sign.", "Doping only moves the Fermi level in the static crystal's bands, which is crude at 10²¹ per cm³. Phonon drag and polarons are left out, and whether the crystal can be so doped or so heated isn't calculated."], "caution": "Some of these results are doubtful; see the notes after them.", "structure": {"cell": {"a": 16.334, "b": 4.285, "c": 7.789, "beta": 108.65}, "sites": [["Ba", "4i", 0.1224, 0, 0.5502], ["Ca", "2a", 0, 0, 0], ["In", "4i", 0.3339, 0, 0.0109], ["As", "4i", 0.2136, 0, 0.2073], ["As", "4i", 0.4827, 0, 0.2579]], "relaxed_in": "r²SCAN+rVV10", "starting_structure": "a calculated one from the Alexandria database"}, "values": {"net_doping_per_cm3": [1e+18, 1e+19, 1e+20, 1e+21], "seebeck_coefficient_microvolt_per_K": {"300 K": [-371, -186, -84, -13], "600 K": [-492, -302, -152, -32], "900 K": [-350, -369, -199, -56]}, "seebeck_coefficient_with_scattering_by_density_of_states_microvolt_per_K": {"300 K": [-312, -131, -9, -16], "600 K": [-403, -210, -58, -17], "900 K": [-401, -274, -107, -20]}, "seebeck_coefficient_by_axis_microvolt_per_K": {"best conducting": {"300 K": [-372, -188, -95, -13], "600 K": [-506, -316, -167, -30], "900 K": [-520, -390, -213, -50]}, "second": {"300 K": [-367, -180, -51, -13], "600 K": [-456, -265, -98, -47], "900 K": [5, -308, -141, -85]}, "third": {"300 K": [-384, -198, -86, 3], "600 K": [-490, -305, -140, -50], "900 K": [-210, -334, -182, -111]}}, "conductivity_over_relaxation_time_1e18_per_ohm_m_s": {"300 K": [0.1, 1.0, 8.3, 51], "600 K": [0.09, 0.88, 7.7, 49], "900 K": [0.14, 0.78, 7.1, 47]}, "conductivity_over_relaxation_time_by_axis_1e18_per_ohm_m_s": {"best conducting": {"300 K": [0.2, 2.0, 17, 140], "600 K": [0.18, 1.8, 17, 130], "900 K": [0.27, 1.7, 16, 120]}, "second": {"300 K": [0.092, 0.89, 5.8, 10], "600 K": [0.069, 0.66, 4.6, 11], "900 K": [0.12, 0.48, 3.6, 13]}, "third": {"300 K": [0.018, 0.19, 1.8, 4.7], "600 K": [0.017, 0.17, 1.6, 5.6], "900 K": [0.039, 0.15, 1.3, 7.0]}}, "undoped_seebeck_coefficient_microvolt_per_K": {"600 K": -262, "900 K": -178}, "undoped_seebeck_coefficient_with_scattering_by_density_of_states_microvolt_per_K": {"600 K": -602, "900 K": -395}, "undoped_seebeck_coefficient_by_axis_microvolt_per_K": {"best conducting": {"600 K": -701, "900 K": -519}, "second": {"600 K": 303, "900 K": 321}, "third": {"600 K": -315, "900 K": -266}}, "undoped_conductivity_over_relaxation_time_1e18_per_ohm_m_s": {"600 K": 0.0052, "900 K": 0.11}, "undoped_conductivity_over_relaxation_time_by_axis_1e18_per_ohm_m_s": {"best conducting": {"600 K": 0.0078, "900 K": 0.17}, "second": {"600 K": 0.0062, "900 K": 0.12}, "third": {"600 K": 0.0016, "900 K": 0.03}}, "undoped_carriers_of_each_sign_per_cm3": {"600 K": 4e+16, "900 K": 9.6e+17}, "fermi_level_above_the_conduction_band_bottom_eV": {"300 K": [-0.05, 0.03, 0.16, 0.46], "600 K": [-0.16, -0.03, 0.13, 0.46], "900 K": [-0.27, -0.12, 0.09, 0.45]}, "conductivity_mass_in_electron_masses": {"300 K": [0.27, 0.28, 0.34, 0.55], "600 K": [0.31, 0.32, 0.36, 0.57], "900 K": [0.36, 0.37, 0.4, 0.6]}, "seebeck_mass_in_electron_masses": {"300 K": [0.38, 0.39, 0.63, 0.42], "600 K": [0.5, 0.52, 0.67, 0.54], "900 K": [0.61, 0.62, 0.68, 0.63]}, "highest_power_factor_over_relaxation_time_1e10_W_per_m_K2_s": {"300 K": 7.0, "600 K": 20, "900 K": 31}, "doping_at_that_power_factor_per_cm3": {"300 K": 2e+20, "600 K": 2e+20, "900 K": 2e+20}, "seebeck_coefficient_at_that_power_factor_microvolt_per_K": {"300 K": -66, "600 K": -117, "900 K": -146}, "with_a_coefficient_of_at_least_100_microvolt_per_K": {"highest_power_factor_over_relaxation_time_1e10_W_per_m_K2_s": {"300 K": 4.4}, "doping_at_that_power_factor_per_cm3": {"300 K": 5e+19}, "seebeck_coefficient_at_that_power_factor_microvolt_per_K": {"300 K": -100}}, "gap_of_these_bands_eV": 0.76}, "ground_state": {"method": "r²SCAN+rVV10", "program": "dft", "energy_above_hull_meV_per_atom": 8, "magnetic_order": "none"}, "notes_on_the_results": {"notes": ["The bands are r²SCAN's, corrected by a fit to HSE06's own levels at 37 k-points. Near the edges the fit misses a point that is left out of it by about 4 meV, on average.", "The bands have a gap of 0.76 eV, against a gap of 0.48 eV in r²SCAN with spin–orbit coupling. HSE06 was made self-consistent on a thin k-mesh, which can widen a narrow gap by about 0.05 eV.", "Within 0.3 eV of their bottom, the conduction bands have minima at the zone-boundary point k = (1, 0, −0.5) (one valley) and at the zone-boundary point k = (1, 0, 0) (one valley, 0.14 eV higher). Here k is in the reciprocal axes of the conventional cell. Valleys with a barrier of under 15 meV between them count as one.", "The undoped crystal's own electrons and holes change the coefficient by 10 μV/K or more up to 10¹⁸ per cm³ at 900 K, and the second set's often at heavier doping and lower temperature too. Those values hang on the gap, and on giving electrons and holes the same relaxation time.", "The undoped values hang on the gap, and the coefficient above all on the assumption that electrons and holes have the same relaxation time. At 600 K they hold only for a perfect crystal, since a real one's defects can outnumber so few carriers. At 300 K the gap is too wide for the sums to give them.", "The values without an axis are for grains of all orientations side by side. In so low a symmetry the axes are the conductivity's principal ones, which are found anew at each doping and temperature. It can conduct under 5% as well along the third as it does at best, so the coefficient there is of little use, and a few carriers of the other sign can set it.", "The highest power factor is sought among the dopings of 10¹⁷ to 10²¹ per cm³ that give the coefficient the carriers' own sign, and leave the Fermi level within 0.5 eV of the gap. At 300 K its coefficient is under 100 μV/K in size, so the carriers' own conduction of heat would leave a poor thermoelectric.", "The remaining notes are on the crystal's structure and ground state.", "In r²SCAN+rVV10, a gap as narrow as this crystal's is often half the real one, or less."]}, "run_times": {"this_property": ["r²SCAN single point, 2 runs (9 atoms): 9 s (36 k-points) and 17 s (160 k-points) on 4 vCPUs (AMD EPYC).", "r²SCAN single point with band energies (9 atoms, 96 k-points, bands at 178 k-points): 16 s on 16 vCPUs (AMD EPYC).", "r²SCAN single point with band energies (9 atoms, 96 k-points, bands at 40 k-points): 16 s on 4 vCPUs (AMD EPYC).", "r²SCAN+SOC single point with band energies, 9 runs (9 atoms, 80 k-points): from 8 s (bands at 7 k-points) to 96 s (bands at 87 k-points) on 16 vCPUs, summing to 4.9 min.", "Gaussian-process model of a hybrid's correction to the bands, 3 runs: 2 s each on 4 vCPUs (AMD EPYC), summing to 6 s.", "HSE06+SOC single point with band energies, 2 runs (9 atoms, 16 k-points, light settings): 55 s (bands at 12 k-points) and 3.1 min (bands at 18 k-points) on 16 vCPUs.", "BoltzTraP2, band interpolation and Boltzmann transport (9 atoms, 8 bands, 468 irreducible k-points): 6 s on 4 vCPUs (AMD EPYC).", "BoltzTraP2, band interpolation and search for valleys (9 atoms, 8 bands, 468 irreducible k-points): 4 s on 4 vCPUs (AMD EPYC).", "Together these used 2.5 vCPU-hours."]}}